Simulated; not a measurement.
{"formula": "Rh2VGe", "space_group": "I4/mmm", "property": "plasma frequency and Fermi velocity", "method": {"name": "r²SCAN", "program": "The DFT code and BoltzTraP2 26.3.1", "known_error": "In our tests on 28 metals, its plasma frequencies missed the measured ones by 13% in the median and were mostly too high, most of all in the magnets Fe and FeSn, at 1.7 and 2.6 times the measured."}, "notes": ["BoltzTraP2 interpolated the bands from 1124 irreducible k-points. The sums over the Fermi surface are at 300 K, without spin–orbit coupling. The plasma frequency is Drude's, unscreened. All electrons are taken to have one mean free path λ, which isn't calculated. Correlations that make electrons heavier are left out.", "These are the figures of the magnetic order that is given, and can change much with that order.", "The remaining notes are on the crystal's structure and ground state.", "r²SCAN can give a metal moments that are too large, or that the real one lacks, and can choose the wrong order."], "caution": "The crystal's structure or ground state is in some doubt; see the notes after the results.", "values": {"plasma_frequency_eV": 3.23, "rms_fermi_velocity_1e5_m_per_s": 3.84, "resistivity_times_mean_free_path_1e-16_ohm_m2": 20.9, "lowest_plasma_frequency_eV": 2.2, "highest_plasma_frequency_eV": 4.65, "resistivity_times_mean_free_path_along_best_axis_1e-16_ohm_m2": 12.0, "resistivity_times_mean_free_path_along_worst_axis_1e-16_ohm_m2": 33.4, "spin_polarisation_of_current_percent": -14}, "structure": {"cell": {"a": 3.917, "c": 7.125}, "sites": [["Rh", "4d", 0, 0.5, 0.25], ["V", "2a", 0, 0, 0], ["Ge", "2b", 0, 0, 0.5]], "relaxed_in": "r²SCAN", "starting_structure": "a calculated one from the Alexandria database"}, "ground_state": {"method": "r²SCAN", "program": "dft", "energy_above_hull_meV_per_atom": 0, "magnetic_order": "ferromagnetic", "kind_of_order_is_decided_in_this_method": false}, "notes_on_the_results": {"notes": ["The plasma frequency is 2.20 eV in the ab plane and 4.65 along c, with a root mean square of 3.23.", "The resistivity times λ is 33.4 × 10⁻¹⁶ Ω m² in the ab plane and 12.0 along c, with a harmonic mean of 20.9.", "The mean plasma frequency is 2.12 eV for the majority spin and 2.44 eV for the minority spin, which add in squares. In these sums the two spins have 0.27 and 0.10 states per eV and atom, with root-mean-square velocities of 2.93 and 5.67 × 10⁵ m/s. With one relaxation time, the current's spin polarisation is 14%, in favour of the minority spin.", "The remaining notes are on the crystal's structure and ground state.", "The magnetic order is undecided, since an order that lay near or below parallel spins in rougher runs has no final run on this structure.", "A distortion to a lower symmetry shifts atoms by up to 0.10 Å, which is averaged out in the structure that is given."]}, "run_times": {"this_property": ["r²SCAN single point with band energies, 10 runs (16 atoms, 1,440 k-points, spin-polarised): from 70 s (bands at 71 k-points) to 2.5 min (bands at 320 k-points) on 16 vCPUs (AMD EPYC), summing to 19 min.", "BoltzTraP2, band interpolation and Boltzmann transport, 4 runs (16 atoms): from 6 s (16 bands, 71 irreducible k-points) to 13 s (17 bands, 1,124 irreducible k-points) on 4 vCPUs (Intel Xeon), summing to 31 s.", "Together these used 5.0 vCPU-hours."]}}